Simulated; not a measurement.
{"formula": "Pb2PdO6", "space_group": "Pnnm", "property": "effective masses", "method": {"name": "r²SCAN without spin–orbit coupling or phonons, as the bare bands' conductivity masses, averaged over each edge's carriers at 300 K", "program": "The DFT code and BoltzTraP2 26.3.1"}, "notes": ["A carrier's mass is the harmonic mean over directions.", "The distance to the next band is the least at one k-point, among the states within 0.1 eV of the edge.", "Spin–orbit coupling on its heavy atoms can change the masses markedly.", "Coordinates of k are in the reciprocal axes of the conventional cell."], "caution": "Some of these results are doubtful; see the notes after them.", "values": {"electron_mass_mₑ": 0.37, "electron_masses_by_direction_mₑ": {"along c": 0.32, "along a": 0.33, "along b": 0.55}, "electron_density_of_states_mass_mₑ": 0.38, "effective_density_of_conduction_states_at_300_K_per_cm3": 5.8e+18, "conduction_bottom_at": "Γ", "distance_to_the_next_conduction_band_eV": 1.58, "hole_mass_mₑ": 3.1, "hole_masses_by_direction_mₑ": {"along b": 1.5, "along a": 3.5, "along c": 36}, "hole_density_of_states_mass_mₑ": 6.0, "effective_density_of_valence_states_at_300_K_per_cm3": 3.7e+20, "valence_top_at": "zone-boundary point k = (0, 0.5, 0.5)", "distance_to_the_next_valence_band_eV": 0.0}, "structure": {"cell": {"a": 4.982, "b": 5.563, "c": 8.893}, "sites": [["Pb", "4e", 0, 0, 0.1908], ["Pd", "2c", 0, 0.5, 0], ["O", "4g", 0.1978, 0.1921, 0], ["O", "8h", 0.2187, 0.6597, 0.1575]], "relaxed_in": "r²SCAN", "starting_structure": "a calculated one from the Alexandria database"}, "ground_state": {"method": "r²SCAN", "program": "dft", "energy_above_hull_meV_per_atom": 4, "magnetic_order": "none"}, "notes_on_the_results": {"notes": ["Two bands meet at the valence top, to within 5 meV.", "The gap of these bands, 0.68 eV, is well under HSE06's with spin–orbit coupling, 1.67, so their edges may be other states than the real ones, or have other shapes.", "The remaining notes are on the crystal's structure and ground state.", "In our tests on compounds of Rh, Ir, Pd, Pt or Au with oxygen or a halogen, so narrow a gap in r²SCAN was typically 45 to 65% narrower than HSE06's, which may itself be too wide."], "on_the_method": {"known_error": "We have no test on bands as narrow as its holes', whose masses depend strongly on the functional, and whose real carriers often hop as small polarons."}}, "run_times": {"this_property": ["r²SCAN single point with band energies, 6 runs (18 atoms, 100 k-points): from 7 s (bands at 50 k-points) to 36 s (bands at 320 k-points) on 16 vCPUs (Intel Xeon), summing to 2.1 min.", "BoltzTraP2, band interpolation and Boltzmann transport (18 atoms, 5 bands, 595 irreducible k-points): 19 s on 4 vCPUs (AMD EPYC).", "Together these used 36 vCPU-minutes."]}}